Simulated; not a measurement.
{"formula": "AcAs", "space_group": "Fm-3m", "property": "band gap", "method": {"name": "HSE06, without phonons or spin–orbit coupling, but for the values that name the coupling", "program": "dft", "known_error": "In our tests on 27 semiconductors to which it gave under 1 eV, HSE06 missed the measured gap by 0.2 eV on average."}, "notes": ["The change that spin–orbit coupling makes to the gap is from HSE06 made self-consistent with it.", "In our tests on 16 gaps under 4 eV, HSE06 with the coupling was 0.2 eV narrower than measured on average, and it can be 1 eV narrower in an ionic crystal."], "structure": {"cell": {"a": 6.417}, "sites": [["Ac", "4a", 0, 0, 0], ["As", "4b", 0.5, 0.5, 0.5]], "relaxed_in": "r²SCAN+rVV10", "starting_structure": "a calculated one, made by putting other elements into a structure from the Materials Project or the Crystallography Open Database and relaxing it with the learned potential PET-OMat"}, "values": {"band_gap_eV": 0.42, "gap_type": "indirect", "valence_top_at": "Γ", "conduction_bottom_at": "X", "least_direct_gap_eV": 0.7, "least_direct_gap_at": "X", "band_gap_with_spin_orbit_eV": 0.26, "least_direct_gap_with_spin_orbit_eV": 0.39}, "ground_state": {"method": "r²SCAN+rVV10", "program": "dft", "energy_above_hull_meV_per_atom": 0, "band_gap_eV": 0.29, "band_gap_with_spin_orbit_eV": 0.15, "magnetic_order": "none"}, "run_times": {"this_property": ["HSE06 single point, 2 runs (2 atoms): 4 s (4×4×4 k-mesh) and 11 s (6×6×6 k-mesh) on 16 vCPUs.", "HSE06 single point with band energies (2 atoms, 6×6×6 k-mesh, bands at 3 k-points): 12 s on 16 vCPUs (AMD EPYC).", "HSE06+SOC single point (2 atoms, 4×4×4 k-mesh): 51 s on 16 vCPUs (Intel Xeon 6975P-C).", "Together these used 21 vCPU-minutes."]}}